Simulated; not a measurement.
{"formula": "Hf3VTe8", "space_group": "R-3m", "property": "one free layer's structure and bands, and the energy to peel it off the crystal", "method": {"name": "r²SCAN+rVV10", "program": "dft", "known_error": "Layers with moments or a Hubbard U are all but untested against measurement, and in our tests of r²SCAN+rVV10 on others its exfoliation energies lay within the wide scatter of measurements for three crystals and 35% under the one measurement for a fourth, and of gapless layers only graphene has been compared, whose work function it put 0.3 eV too low."}, "notes": ["The layer's values leave out spin–orbit coupling.", "The free layer keeps the order of spins that it has within the crystal, and no other was tried.", "r²SCAN can give a metal moments that the real one lacks, so the layer's may be false, and so may the bands that it has with them.", "The shortest contact between the crystal's layers is Te–Te.", "The layer was relaxed with about 14 Å of vacuum between its images, keeping its symmetry, and wasn't tested for distortions or unstable vibrations. Its cell is converged to about 0.3% by its stress, with any steps made between relaxations in fixed cells.", "The space group and the ground state are the bulk crystal's, as are the sizes of the errors in the later notes, though their warnings about the method hold for the layer too.", "The remaining notes are on the crystal's structure and ground state.", "r²SCAN+rVV10 can give a metal moments that are too large, or that the real one lacks, and can choose the wrong order."], "caution": "Some of these results are doubtful; see the notes after them.", "structure": {"free_layer": {"layer_group_in_its_standard_setting": "p-3m1", "cell": {"a": 7.766, "b": 7.766, "gamma": 120.0}, "columns": ["element", "x", "y", "height_Å", "moment_within_its_sphere_μB"], "atoms": [["Hf", 0.0, 0.5, 0.0, 0.02], ["Hf", 0.5, 0.0, 0.0, 0.02], ["Hf", 0.5, 0.5, 0.0, 0.02], ["V", 0.0, 0.0, 0.0, 1.97], ["Te", 0.3333, 0.6667, -1.801, -0.01], ["Te", 0.3244, 0.1622, -1.741, -0.04], ["Te", 0.8378, 0.1622, -1.741, -0.04], ["Te", 0.8378, 0.6756, -1.741, -0.04], ["Te", 0.1622, 0.3244, 1.741, -0.04], ["Te", 0.1622, 0.8378, 1.741, -0.04], ["Te", 0.6756, 0.8378, 1.741, -0.04], ["Te", 0.6667, 0.3333, 1.801, -0.01]], "relaxed_in": "r²SCAN+rVV10"}, "bulk_crystal": {"cell": {"a": 7.766, "c": 21.033}, "sites": [["Hf", "9d", 0.5, 0, 0.5], ["V", "3b", 0, 0, 0.5], ["Te", "6c", 0, 0, 0.2521], ["Te", "18h", 0.1623, 0.8377, 0.5828]], "relaxed_in": "r²SCAN+rVV10", "starting_structure": "a calculated one from the Alexandria database"}}, "values": {"exfoliation_energy_meV_per_Å2": 18.2, "exfoliation_energy_meV_per_atom": 79, "exfoliation_energy_from_a_better_stacking_meV_per_Å2": 21.0, "layer_band_gap_eV": 0.0, "layer_states_at_fermi_level_per_eV_per_atom": 0.45, "layer_work_function_eV": 5.26, "layer_magnetic_order": "ferromagnetic", "layer_net_moment_μB_per_formula_unit": 1.92, "layer_thickness_between_outermost_nuclei_Å": 3.6, "layer_strain_when_freed_percent": 0.0, "layer_spacing_in_the_crystal_Å": 7.01, "shortest_contact_between_layers_Å": 4.1}, "ground_state": {"method": "r²SCAN+rVV10", "program": "dft", "energy_above_hull_meV_per_atom": 52, "magnetic_order": "ferromagnetic", "kind_of_order_is_decided_in_this_method": false}, "notes_on_the_results": {"notes": ["Those differ slightly, which adds to the error of any difference between the runs, and can by itself fail a check.", "By an estimate from runs of rigid layers, the crystal would gain 2.8 meV/Å² by sliding its layers to another stacking.", "The remaining notes are on the crystal's structure and ground state.", "The crystal's relaxation began in space group C2/m with 12 atoms in the primitive cell, and ended within 0.03 Å of the higher symmetry of space group R-3m.", "The magnetic order is undecided, since the lowest states are too close to rank with confidence."]}, "run_times": {"this_property": ["r²SCAN+rVV10 single point, 9 runs (12 atoms, spin-polarised): from 33 s (49 k-points, cell with vacuum) to 4.6 min (490 k-points) on 16 vCPUs, summing to 27 min.", "r²SCAN+rVV10 relaxation in a fixed cell, 2 runs (12 atoms, 49 k-points, spin-polarised, cell with vacuum, 3 steps): 2.0 to 2.7 min each on 16 vCPUs (Intel Xeon).", "r²SCAN+rVV10 single point (12 atoms, 49 k-points, spin-polarised, cell with vacuum): 88 s on 16 vCPUs (Intel Xeon).", "r²SCAN+rVV10 single point with band energies, 3 runs (12 atoms, 49 k-points, spin-polarised, cell with vacuum): from 80 s (bands at 26 k-points) to 2.8 min (bands at 59 k-points) on 16 vCPUs (Intel Xeon), summing to 5.6 min.", "Together these used 10 vCPU-hours."]}}